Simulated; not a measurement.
{"formula": "Ca3Al3N5", "space_group": "P-1", "property": "refractive index and optical absorption", "method": {"name": "r²SCAN by independent particles, moved to HSE06's gap, without excitons, local fields, phonons or spin–orbit coupling", "program": "dft", "known_error": "In our tests on 54 crystals with direct gaps over 1.2 eV, it missed the refractive index measured below the gap by 3% on average, while Abbe numbers were about a quarter too high, and absorption near the edge was often only half the measured."}, "notes": ["The onsets share the error of HSE06's gap. In our tests on 150 semiconductors to which it gave 1 to 4 eV, HSE06 missed the measured gap by 0.3 eV on average, and was up to about 1 eV too narrow in ionic ones.", "The remaining notes are on the crystal's structure and ground state.", "The gap in r²SCAN is typically 20 to 30% too narrow, by our tests."], "structure": {"cell": {"a": 5.626, "b": 6.91, "c": 8.286, "alpha": 108.28, "beta": 104.55, "gamma": 95.87}, "sites": [["Ca", "2i", 0.163, 0.1416, 0.2009], ["Ca", "2i", 0.1664, 0.3619, 0.8833], ["Ca", "2i", 0.3107, 0.9234, 0.6066], ["Al", "2i", 0.2057, 0.4532, 0.571], ["Al", "2i", 0.3746, 0.6231, 0.2898], ["Al", "2i", 0.4062, 0.8143, 0.9693], ["N", "2i", 0.113, 0.563, 0.3859], ["N", "2i", 0.2472, 0.7237, 0.1097], ["N", "2i", 0.2628, 0.022, 0.8978], ["N", "2i", 0.3365, 0.2094, 0.517], ["N", "2i", 0.4646, 0.6037, 0.7852]], "relaxed_in": "r²SCAN", "starting_structure": "a calculated one from the Materials Project"}, "values": {"refractive_index_at_long_wavelengths": 2.13, "electronic_permittivity": 4.55, "refractive_index_at_589_nm": 2.2, "refractive_index_at_589_nm_by_polarisation": {"at 20° from b": 2.18, "at 43° from c": 2.21, "at 44° from a": 2.22}, "birefringence_at_long_wavelengths": 0.033, "birefringence_at_589_nm": 0.041, "abbe_number": 22, "onset_of_direct_absorption_at_1_per_μm_eV": 4.13, "onset_above_band_gap_eV": 0.33, "onset_of_direct_absorption_at_10_per_μm_eV": 4.6, "direct_absorption_at_589_nm_per_μm": 0, "efficiency_of_an_ideal_solar_cell_0.5_μm_thick_by_direct_absorption_percent": 0.0}, "ground_state": {"method": "r²SCAN", "program": "dft", "energy_above_hull_meV_per_atom": 0, "magnetic_order": "none"}, "notes_on_the_results": {"notes": ["Every transition is moved up by 0.64 eV, which makes the least direct gap 3.95 eV, as in HSE06. The band gap in HSE06 is 3.81 eV, and without phonons nothing is absorbed between the two.", "The transition across r²SCAN's least direct gap, at Γ, is forbidden or nearly so: its Kane energy 2|p|²/m is under 0.01 eV. The first transition at that point whose mean Kane energy is 1 eV or more lies 0.10 eV higher.", "Some polarisation reaches 1 per μm at 4.06 eV, and at 4.27 eV all of them do, a spread of 0.21 eV. The first polarisation lies at 56° from b and the last at 37° from b, 87° apart.", "Up to 11 eV, the mean ε₂, smoothed, has a peak of 5.9 at 6.7 eV."]}, "run_times": {"this_property": ["HSE06 single point with band energies (22 atoms, 36 k-points, bands at 10 k-points): 33 s on 16 vCPUs (Intel Xeon).", "r²SCAN single point with independent-particle optics, 2 runs (22 atoms, 80 k-points): 13 s (1 k-point for the optics, 65 empty bands) and 4.2 min (94 empty bands) on 16 vCPUs (AMD EPYC).", "Together these used 79 vCPU-minutes."]}}